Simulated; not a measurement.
{"formula": "CuMgGe2O6", "space_group": "C2/c", "property": "refractive index and optical absorption", "method": {"name": "r²SCAN by independent particles, moved to HSE06's gap, without excitons, local fields, phonons or spin–orbit coupling", "program": "dft", "known_error": "We have no test on magnets, and in our tests on 54 other crystals with direct gaps over 1.2 eV, it missed the refractive index measured below the gap by 3% on average."}, "notes": ["The onsets share the error of HSE06's gap. In our tests on nine magnetic oxides of copper, HSE06's gap was always wider than the measured one, by 1.4 eV on average.", "Coordinates of k are in the reciprocal axes of the conventional cell.", "The remaining notes are on the crystal's structure and ground state.", "r²SCAN can choose the wrong magnetic order, or give one to a crystal that really has none."], "caution": "Some of these results are doubtful; see the notes after them.", "values": {"refractive_index_at_long_wavelengths": 1.78, "electronic_permittivity": 3.16, "refractive_index_at_589_nm": 1.8, "refractive_index_at_589_nm_by_polarisation": {"along b": 1.78, "at 24° from a": 1.79, "at 38° from c": 1.83}, "birefringence_at_long_wavelengths": 0.047, "birefringence_at_589_nm": 0.051, "abbe_number": 45, "onset_of_direct_absorption_at_1_per_μm_eV": 3.96, "onset_above_band_gap_eV": 0.24, "onset_of_direct_absorption_at_10_per_μm_eV": 4.81, "direct_absorption_at_589_nm_per_μm": 0, "efficiency_of_an_ideal_solar_cell_0.5_μm_thick_by_direct_absorption_percent": 0.0}, "structure": {"cell": {"a": 9.754, "b": 9.026, "c": 5.156, "beta": 103.87}, "sites": [["Cu", "4e", 0, 0.2335, 0.25], ["Mg", "4e", 0, 0.592, 0.25], ["Ge", "8f", 0.199, 0.093, 0.7704], ["O", "8f", 0.115, 0.2469, 0.6068], ["O", "8f", 0.1175, 0.4131, 0.1343], ["O", "8f", 0.1391, 0.0667, 0.0694]], "relaxed_in": "r²SCAN", "starting_structure": "a calculated one from the Alexandria database"}, "ground_state": {"method": "r²SCAN", "program": "dft", "energy_above_hull_meV_per_atom": 34, "magnetic_order": "antiferromagnetic"}, "notes_on_the_results": {"notes": ["Every transition is moved up by 2.66 eV, which makes the least direct gap 3.93 eV, as in HSE06. The band gap in HSE06 is 3.72 eV, and without phonons nothing is absorbed between the two.", "The transition across r²SCAN's least direct gap, at a point near k = (0.28, 0, 0.38), is forbidden or nearly so: its Kane energy 2|p|²/m is under 0.01 eV. No transition at that point up to 3.0 eV higher has a mean Kane energy of 1 eV.", "The polarisations' onsets lie close together: their spread, from where one reaches 1 per μm to where all do, is 0.07 eV.", "Up to 11 eV, the mean ε₂, smoothed, has peaks of 0.50 at 4.8 eV, 1.5 at 6.7 eV, 1.6 at 7.6 eV and 1.7 at 9.5 eV.", "The shift exceeds the gap that it corrects, so the strength of the absorption near the edge is uncertain. Where that absorption is strong, the index is uncertain too, even at long wavelengths. In a magnet one shift for all transitions is crude, and those within an ion's own shell, which colour many such crystals, are missing.", "The remaining notes are on the crystal's structure and ground state.", "Without a U, the gap in r²SCAN of a compound with moments on an open d shell can be several times too narrow."]}, "run_times": {"this_property": ["HSE06 single point with band energies (20 atoms, 36 k-points, bands at 5 k-points, spin-polarised): 1.7 min on 16 vCPUs (AMD EPYC).", "r²SCAN single point with independent-particle optics, 2 runs (20 atoms, 180 k-points, spin-polarised): 58 s (1 k-point for the optics, 25 empty bands) and 11 min (52 empty bands) on 16 vCPUs (AMD EPYC).", "Together these used 3.5 vCPU-hours."]}}